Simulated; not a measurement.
{"formula": "Fe2Ni6Ga", "space_group": "C2/m", "property": "plasma frequency and Fermi velocity", "method": {"name": "r²SCAN", "program": "The DFT code and BoltzTraP2 26.3.1", "known_error": "In our tests on 28 metals, its plasma frequencies missed the measured ones by 13% in the median and were mostly too high, most of all in the magnets Fe and FeSn, at 1.7 and 2.6 times the measured."}, "notes": ["BoltzTraP2 interpolated the bands from 4450 irreducible k-points. The sums over the Fermi surface are at 300 K, without spin–orbit coupling. The plasma frequency is Drude's, unscreened. All electrons are taken to have one mean free path λ, which isn't calculated. Correlations that make electrons heavier are left out.", "These are the figures of the magnetic order that is given, and can change much with that order.", "The remaining notes are on the crystal's structure and ground state.", "r²SCAN puts the magnetic metals Cr, Fe and Co too low in energy beside many of their compounds, so one that has been made can seem unstable, most of all where that element is among its competing phases.", "r²SCAN can give a metal moments that are too large, or that the real one lacks, and can choose the wrong order."], "values": {"plasma_frequency_eV": 5.48, "rms_fermi_velocity_1e5_m_per_s": 4.15, "resistivity_times_mean_free_path_1e-16_ohm_m2": 10.5, "lowest_plasma_frequency_eV": 5.26, "highest_plasma_frequency_eV": 5.62, "resistivity_times_mean_free_path_along_best_axis_1e-16_ohm_m2": 8.94, "resistivity_times_mean_free_path_along_worst_axis_1e-16_ohm_m2": 12.2, "spin_polarisation_of_current_percent": 85}, "structure": {"cell": {"a": 7.771, "b": 3.593, "c": 7.463, "beta": 106.08}, "sites": [["Fe", "4i", 0.3197, 0, 0.7645], ["Ni", "4i", 0.0048, 0, 0.3344], ["Ni", "4i", 0.3359, 0, 0.447], ["Ni", "4i", 0.3387, 0, 0.1115], ["Ga", "2a", 0, 0, 0]], "relaxed_in": "r²SCAN", "starting_structure": "a calculated one from the Alexandria database"}, "ground_state": {"method": "r²SCAN", "program": "dft", "energy_above_hull_meV_per_atom": 45, "magnetic_order": "ferromagnetic"}, "notes_on_the_results": {"notes": ["The plasma frequency is 5.62 eV along b, 5.55 at 18° from a and 5.26 at 18° from the normal to the ab plane, with a root mean square of 5.48.", "The resistivity times λ is 8.94 × 10⁻¹⁶ Ω m² along b, 10.7 along [10−1] and 12.2 at 2° from [101], with a harmonic mean of 10.5.", "The mean plasma frequency is 5.27 eV for the majority spin and 1.50 eV for the minority spin, which add in squares. In these sums the two spins have 0.16 and 0.58 states per eV and atom, with root-mean-square velocities of 8.59 and 1.28 × 10⁵ m/s. With one relaxation time, the current's spin polarisation is 85%, in favour of the majority spin."]}, "run_times": {"this_property": ["r²SCAN single point with band energies, 20 runs (9 atoms, 960 k-points, spin-polarised): from 27 s (bands at 392 k-points) to 53 s (bands at 445 k-points) on 16 vCPUs (AMD EPYC), summing to 12 min.", "BoltzTraP2, band interpolation and Boltzmann transport, 3 runs (9 atoms, 13 bands): from 27 s (573 irreducible k-points) to 34 s (1,566 irreducible k-points) on 4 vCPUs (AMD EPYC), summing to 95 s.", "BoltzTraP2, band interpolation and Boltzmann transport (9 atoms, 13 bands, 4,450 irreducible k-points): 1.9 min on 32 vCPUs (AMD EPYC).", "Together these used 4.3 vCPU-hours."]}}